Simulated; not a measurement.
{"formula": "Mn2IrSi", "space_group": "F-43m", "property": "plasma frequency and Fermi velocity", "method": {"name": "r²SCAN", "program": "The DFT code and BoltzTraP2 26.3.1", "known_error": "In our tests on 28 metals, its plasma frequencies missed the measured ones by 13% in the median and were mostly too high, most of all in the magnets Fe and FeSn, at 1.7 and 2.6 times the measured."}, "notes": ["BoltzTraP2 interpolated the bands from 213 irreducible k-points. The sums over the Fermi surface are at 300 K, without spin–orbit coupling, averaged over magnetic domains. The plasma frequency is Drude's, unscreened. All electrons are taken to have one mean free path λ, which isn't calculated. Correlations that make electrons heavier are left out.", "These are the figures of the magnetic order that is given, and can change much with that order.", "The remaining notes are on the crystal's structure and ground state.", "r²SCAN can give a metal moments that are too large, or that the real one lacks, and can choose the wrong order.", "r²SCAN's large moments on Mn made several metals' volumes over 5% too large in our tests."], "caution": "The crystal's structure or ground state is in some doubt; see the notes after the results.", "structure": {"cell": {"a": 5.963}, "sites": [["Mn", "4a", 0, 0, 0], ["Mn", "4c", 0.25, 0.25, 0.25], ["Ir", "4b", 0.5, 0.5, 0.5], ["Si", "4d", 0.75, 0.75, 0.75]], "relaxed_in": "r²SCAN", "starting_structure": "a calculated one from the Open Quantum Materials Database"}, "values": {"plasma_frequency_eV": 3.18, "rms_fermi_velocity_1e5_m_per_s": 2.88, "resistivity_times_mean_free_path_1e-16_ohm_m2": 14.9}, "ground_state": {"method": "r²SCAN", "program": "dft", "energy_above_hull_meV_per_atom": 148, "magnetic_order": "antiferromagnetic", "kind_of_order_is_decided_in_this_method": false}, "notes_on_the_results": {"notes": ["On their own k-mesh, these sums have 0.62 states per eV and atom at the Fermi level.", "The remaining notes are on the crystal's structure and ground state.", "The magnetic order is undecided, since the lowest states are too close to rank with confidence.", "In its magnetic order, a distortion strains the crystal by up to 0.3% and shifts atoms by up to 0.03 Å, which is averaged out in the structure that is given."]}, "run_times": {"this_property": ["r²SCAN single point with band energies, 3 runs (8 atoms, 864 k-points, spin-polarised): from 14 s (bands at 98 k-points) to 28 s (bands at 320 k-points) on 16 vCPUs (AMD EPYC), summing to 64 s.", "BoltzTraP2, band interpolation and Boltzmann transport, 2 runs (8 atoms, 12 bands): 6 s (98 irreducible k-points) and 6 s (213 irreducible k-points) on 4 vCPUs (AMD EPYC).", "Together these used 18 vCPU-minutes."]}}